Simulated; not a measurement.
{"formula": "MnSb4S7", "space_group": "C2/m", "property": "electronic permittivity and Born charges", "method": {"name": "HSE06 perturbation theory, with the ions held, on the structure from r²SCAN+rVV10, in its magnetic order and averaged over that order's domains", "program": "dft", "known_error": "In our tests of HSE06 on 15 magnetic insulators, beside four in which it gave no value or didn't finish, the electronic permittivity was typically 6% from the measured one, and no crystal's mean error was much over 10%, except in two compounds of Eu, whose values were 20 and 51% too high, but no tested crystal was made of layers or chains."}, "notes": ["The indices and the reflectance, at normal incidence, hold well below the gap and above the vibrations, and the polarisability is by Clausius and Mossotti's relation. A single permittivity is a mean over directions, and the single index and the reflectance follow from the mean electronic permittivity. The principal indices are listed lowest first, and the birefringence is their spread.", "Tensors have x along a and y in the plane of a and b, and a Born tensor is that of the atom at its site's listed position, with a row for each direction of the field. An element's sites are numbered in the structure's order.", "The values leave out spin–orbit coupling.", "The remaining notes are on the crystal's structure and ground state.", "A non-collinear magnetic order, of which none was calculated, may be lower.", "Without a U, the gap in r²SCAN+rVV10 of a compound with moments on an open d shell can be several times too narrow.", "With spin–orbit coupling a gap in r²SCAN+rVV10 is usually too narrow, so it needn't be nearer the real one than the gap without.", "r²SCAN+rVV10 can choose the wrong magnetic order, or give one to a crystal that really has none."], "caution": "Some of these results are doubtful; see the notes after them.", "structure": {"cell": {"a": 12.664, "b": 3.867, "c": 11.954, "beta": 104.56}, "sites": [["Mn", "2a", 0, 0, 0], ["Sb", "4i", 0.1232, 0, 0.4339], ["Sb", "4i", 0.3255, 0, 0.1546], ["S", "2d", 0, 0.5, 0.5], ["S", "4i", 0.0314, 0, 0.8047], ["S", "4i", 0.2545, 0, 0.6334], ["S", "4i", 0.3513, 0, 0.9545]], "relaxed_in": "r²SCAN+rVV10", "starting_structure": "a calculated one, made by putting other elements into a structure from the Materials Project or the Crystallography Open Database and relaxing it with the learned potential PET-OMat"}, "values": {"electronic_permittivity": 12.1, "refractive_index": 3.48, "principal_refractive_indices": [2.91, 3.468, 3.983], "birefringence": 1.074, "reflectance_below_the_gap": 0.307, "electronic_polarisability_Å3_per_formula_unit": 53.3, "electronic_permittivity_tensor": [[12.0, 0, 0.18], [0, 15.9, 0], [0.18, 0, 8.47]], "born_charges_e": [{"site": "Mn", "mean": 2.75, "tensor": [[3.8, 0, -0.87], [0, 2.83, 0], [-0.59, 0, 1.61]]}, {"site": "Sb1", "mean": 6.33, "tensor": [[7.01, 0, 1.91], [0, 8.59, 0], [0.39, 0, 3.39]]}, {"site": "Sb2", "mean": 4.35, "tensor": [[3.35, 0, -0.05], [0, 6.22, 0], [0.62, 0, 3.46]]}, {"site": "S1", "mean": -4.87, "tensor": [[-5.47, 0, 1.01], [0, -7.97, 0], [1.15, 0, -1.16]]}, {"site": "S2", "mean": -2.89, "tensor": [[-2.53, 0, -0.63], [0, -4.01, 0], [-1.14, 0, -2.12]]}, {"site": "S3", "mean": -3.9, "tensor": [[-4.19, 0, -1.06], [0, -5.1, 0], [0.14, 0, -2.42]]}, {"site": "S4", "mean": -2.83, "tensor": [[-2.81, 0, -0.24], [0, -3.13, 0], [-0.3, 0, -2.54]]}]}, "ground_state": {"method": "r²SCAN+rVV10", "program": "dft", "energy_above_hull_meV_per_atom": 21, "magnetic_order": "antiferromagnetic"}, "notes_on_the_results": {"notes": ["Those differ slightly, which adds to the error of any difference between the runs, and can by itself fail a check.", "The field's first k-mesh was too coarse, so HSE06's response is from a finer one.", "Light that passes straight through the layers has indices of 3.466 and 3.983, which differ by 0.517.", "Where the gap without exact exchange is narrow or closed, as it is here, HSE06's electronic permittivity can be far off.", "The structure's stability wasn't tested in HSE06. In r²SCAN+rVV10 a vibration at Γ is imaginary, at 75i cm⁻¹."]}, "run_times": {"this_property": ["HSE06 single point (24 atoms, 18 k-points, spin-polarised): 2.3 min on 16 vCPUs (Intel Xeon).", "HSE06 DFPT permittivity and Born charges with their ground state (24 atoms, 18 k-points, spin-polarised): 1.7 h on 32 vCPUs (Intel Xeon).", "PBEsol+U single point, 2 runs (24 atoms, spin-polarised): 10 s (24 k-points) and 39 s (80 k-points) on 16 vCPUs (AMD EPYC).", "PBEsol+U single point with band energies, 3 runs (24 atoms, 80 k-points, spin-polarised): from 21 s (bands at 30 k-points) to 1.8 min (bands at 146 k-points) on 16 vCPUs, summing to 2.9 min.", "HSE06 DFPT permittivity and Born charges with their ground state (24 atoms, 72 k-points, further k-points of its own for the field's response, spin-polarised): 7.8 h on 32 vCPUs (Intel Xeon).", "Together these used 304 vCPU-hours."]}}